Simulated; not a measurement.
{"formula": "Bi2Ru2O7", "space_group": "Fd-3m", "property": "surface energy and work function", "of": {"face": "(1 0 0)", "terminations": ["Bi (out of Bi2Ru2), with 3 O (out of 5 O) at 1.29 Å and O at 1.79 Å beneath it as cut", "2 O (out of 5 O), with O at 0.49 Å, BiRu2 (out of Bi2Ru2) at 1.29 Å and O at 2.09 Å beneath it as cut"]}, "method": {"name": "r²SCAN on a slab", "program": "dft", "known_error": "In our r²SCAN tests on four faces of Fe and Ni, work functions were 0.25 to 1.0 eV too low, and Fe's mean surface energy matched measurement; other magnets' are untested."}, "notes": ["The slab was started in the crystal's magnetic order, and no other was tried at the face.", "The surface stress is rough: in our test on one face of a metal, it went from 0.8 to 1.9 N/m with the mesh and the thickness.", "The moments are sizes, for each element's outermost atoms, however deep those lie. Each is within a sphere whose radius is about 0.4 of its atom's shortest bond, so a change in that bond at the face changes the value by that alone.", "The cut isn't flat, but goes round some atoms.", "The cut breaks 18.7 Bi–O (2.24 to 2.55 Å) and 7.5 Ru–O (1.99 to 2.00 Å) bonds per nm², for the two new faces together.", "The slab's two sides differ, so its energy and stress are their means, and any pair of numbers is in the order of the terminations.", "The slab is bare and stoichiometric. A learned potential (PET-OMat) chose its cut and starting positions, from which r²SCAN relaxed it, with its middle held. A reconstruction may have been missed, and no other thickness was tried.", "The values leave out spin–orbit coupling.", "The remaining notes are on the crystal's structure and ground state.", "Without a U, r²SCAN can turn an insulating oxide or halide with moments into a metal.", "The magnetic orders were compared without spin–orbit coupling, which is strong on Ru, and can change which is lowest.", "r²SCAN can give a metal moments that are too large, or that the real one lacks, and can choose the wrong order."], "caution": "The crystal's structure or ground state is in some doubt; see the notes after the results.", "values": {"mean_surface_energy_J_per_m2": 1.22, "work_function_eV": [3.29, 5.75], "mean_tensile_surface_stress_averaged_over_directions_N_per_m": 0.2, "outer_atoms_move_out_from_slab_middle_A": [{"Bi": -0.31}, {"O": {"least": -0.3, "greatest": -0.18}}], "moment_within_spheres_of_topmost_atoms_μB": [{"Ru": 0.67}, {"Ru": 0.86}], "their_moment_within_spheres_in_the_crystal_μB": [{"Ru": 0.97}, {"Ru": 0.97}]}, "structure": {"origin_choice": 2, "cell": {"a": 10.333}, "sites": [["Bi", "16c", 0, 0, 0], ["Ru", "16d", 0.5, 0.5, 0.5], ["O", "8a", 0.125, 0.125, 0.125], ["O", "48f", 0.4221, 0.125, 0.125]], "relaxed_in": "r²SCAN", "starting_structure": "a calculated one from the Materials Project", "slab": {"atoms": 44, "thickness_A": 10.3, "surface_cell": {"a": 7.31, "b": 7.31, "gamma": 90.0}}}, "ground_state": {"method": "r²SCAN", "program": "dft", "energy_above_hull_meV_per_atom": 8, "magnetic_order": "antiferromagnetic"}, "notes_on_the_results": {"notes": ["Another cut of this face gives 1.14 J/m².", "The remaining notes are on the crystal's structure and ground state.", "One compound that might be among its lowest competing phases, Bi₁₅Ru₁₆O₅₅ (from the Materials Project, space group Cm, with 172 atoms in its primitive cell), went uncalculated, so the energy above the hull may be too low.", "In its magnetic order, a distortion shifts atoms by up to 0.01 Å, which is averaged out in the structure that is given."]}, "run_times": {"this_property": ["The learned potential PET-OMat, first guess at the structure, which DFT may not use (22 atoms): 9 s on 4 vCPUs (AMD EPYC).", "The learned potential PET-OMat, screening and relaxations of candidate slabs, 4 runs: from 75 s (at most 96 atoms, 1 face) to 2.7 min (at most 96 atoms, 4 faces) on 16 vCPUs (AMD EPYC), summing to 7.4 min.", "r²SCAN relaxation in a fixed cell, 5 runs (spin-polarised, cell with vacuum): from 12 min (44 atoms, 25 k-points, 9 steps) to 2.7 h (66 atoms, 20 k-points, 26 steps) on 16 vCPUs (AMD EPYC), summing to 5.3 h.", "r²SCAN single point, 7 runs (spin-polarised): from 2.4 min (22 atoms, 704 k-points) to 43 min (66 atoms, 48 k-points, cell with vacuum) on 16 vCPUs, summing to 88 min.", "r²SCAN single point (66 atoms, 48 k-points, spin-polarised, cell with vacuum): 9.8 min on 32 vCPUs (Intel Xeon).", "r²SCAN single point with band energies (44 atoms, 64 k-points, bands at 20 k-points, spin-polarised, cell with vacuum): 79 min on 16 vCPUs (AMD EPYC).", "r²SCAN single point with band energies (66 atoms, 48 k-points, bands at 17 k-points, spin-polarised, cell with vacuum): 12 min on 32 vCPUs (AMD EPYC).", "Together these used 144 vCPU-hours.", "These runs were for 5 cuts of its faces together."]}}